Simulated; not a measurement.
{"formula": "AgCd2IO6", "space_group": "R3", "property": "effective masses", "method": {"name": "r²SCAN without spin–orbit coupling or phonons, as the bare bands' conductivity masses, averaged over each edge's carriers at 300 K", "program": "The DFT code and BoltzTraP2 26.3.1"}, "notes": ["A carrier's mass is the harmonic mean over directions.", "The distance to the next band is the least at one k-point, among the states within 0.1 eV of the edge.", "Spin–orbit coupling on its heavy atoms can change the masses markedly.", "Coordinates of k are in the reciprocal axes of the conventional cell.", "The remaining notes are on the crystal's structure and ground state.", "r²SCAN puts Cu's and Ag's filled d levels too high, so such a compound's gap is typically 0.8 to 1.5 eV too narrow, and can close."], "caution": "Some of these results are doubtful; see the notes after them.", "structure": {"cell": {"a": 5.652, "c": 14.612}, "sites": [["Ag", "3a", 0, 0, 0], ["Cd", "3a", 0, 0, 0.2178], ["Cd", "3a", 0, 0, 0.7369], ["I", "3a", 0, 0, 0.5227], ["O", "9b", 0.0628, 0.3745, 0.119], ["O", "9b", 0.0697, 0.671, 0.2698]], "relaxed_in": "r²SCAN", "starting_structure": "a calculated one from the Alexandria database"}, "values": {"electron_mass_mₑ": 0.25, "electron_density_of_states_mass_mₑ": 0.24, "effective_density_of_conduction_states_at_300_K_per_cm3": 3e+18, "conduction_bottom_at": "Γ", "distance_to_the_next_conduction_band_eV": 4.08, "hole_mass_mₑ": 4.3, "hole_masses_by_direction_mₑ": {"in the ab plane": 4.7, "along c": 3.6}, "hole_density_of_states_mass_mₑ": 5.9, "effective_density_of_valence_states_at_300_K_per_cm3": 3.6e+20, "valence_top_at": "near k = (0, 0, 0.58)", "distance_to_the_next_valence_band_eV": 0.0}, "ground_state": {"method": "r²SCAN", "program": "dft", "energy_above_hull_meV_per_atom": 5, "magnetic_order": "none"}, "notes_on_the_results": {"notes": ["The gap of these bands, 0.35 eV, is well under HSE06's with spin–orbit coupling, 1.41, so a light band's mass is probably too light."], "on_the_method": {"known_error": "We have no test on bands as narrow as its holes', whose masses depend strongly on the functional, and whose real carriers often hop as small polarons."}}, "run_times": {"this_property": ["r²SCAN single point with band energies, 3 runs (10 atoms, 196 k-points): from 29 s (bands at 74 k-points) to 36 s (bands at 122 k-points) on 4 vCPUs (Intel Xeon), summing to 94 s.", "r²SCAN single point with band energies, 3 runs (10 atoms, 196 k-points): from 11 s (bands at 292 k-points) to 21 s (bands at 320 k-points) on 16 vCPUs, summing to 49 s.", "BoltzTraP2, band interpolation and Boltzmann transport (10 atoms, 3 bands, 532 irreducible k-points): 30 s on 4 vCPUs (Intel Xeon).", "Together these used 21 vCPU-minutes."]}}